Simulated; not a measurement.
{"formula": "CaSnSiO5", "space_group": "C2/c", "property": "the electronic and static permittivities, Born charges and optical vibrations at Γ", "method": {"name": "the dielectric response, starting from the crystal as relaxed in LDA", "program": "our DFT code", "run_in": "LDA", "as_run": ["Our DFT code calculated the response to a field and the vibrations at Γ by perturbation theory in LDA, for the relaxed crystal."], "by_quantity": ["birefringence: LDA, of the electrons alone, at long wavelengths; in size", "refractive index: LDA, of the electrons alone, at long wavelengths"], "in_general": "Perturbation theory gives the electronic permittivity and, except in most magnets, the Born charges. Where it can't take the ground state's functional, another stands in. Harmonic vibrations give the ions' part. Against measurements, r²SCAN's electronic permittivity was typically 5% off (HSE06's 2%), at worst 31% high or 66% low, and the top frequency 3%. Across 120 crystals, r²SCAN's static permittivity was typically 4% off below 20, and 21% above. Our DFT code gives the electrons' response and force constants. A repeat uses VASP. Our own scripts take slopes where runs give only forces or Berry phases, impose symmetry and sum rules, find the modes, and apply Gonze and Lee's formulas."}, "notes": ["Our DFT code calculated the response to a field and the vibrations at Γ by perturbation theory in LDA, for the relaxed crystal."], "caution": "Some of these results are doubtful; see the notes after them.", "values": {"electronic_permittivity": 3.48, "static_permittivity": null, "refractive_index": 1.866, "birefringence": 0.052, "lowest_optical_vibration_at_Γ_in_cm⁻¹": -43, "highest_vibration_at_Γ_without_the_longitudinal_shift_in_cm⁻¹": 953, "highest_vibration_at_Γ_with_the_longitudinal_shift_in_cm⁻¹": 1000}, "structure": {"cell": {"a": 6.599, "b": 8.833, "c": 7.082, "beta": 113.29}, "sites": [["Ca", "4e", 0, 0.3386, 0.25], ["Sn", "4a", 0, 0, 0], ["Si", "4e", 0, 0.6815, 0.25], ["O", "4e", 0, 0.091, 0.25], ["O", "8f", 0.1137, 0.2125, 0.6293], ["O", "8f", 0.1735, 0.4339, 0.9161]], "relaxed_in": "LDA", "starting_structure": "a measured one from the Crystallography Open Database"}, "notes_on_the_results": {"notes": ["Electronic permittivity ε∞, with the ions held: 3.59 along b, and from 3.39 to 3.47 in the plane of a and c, with a mean of 3.48. Well below the gap and above the vibrations, the mean gives a refractive index of 1.866, and the birefringence is 0.052.", "Born charges in e, as means over directions: Ca +2.49 (principal values +2.15, +2.50 and +2.84), Sn +4.10, Si +3.23 (principal values +2.97, +3.15 and +3.58), O1 −1.94 (principal values −2.51, −2.01 and −1.30), O2 −1.96 (principal values −2.69, −1.69 and −1.50), O3 −1.98 (principal values −2.84, −1.68 and −1.42).", "The static permittivity is too unsure to count as a result. A vibration at Γ is imaginary, at 43i cm⁻¹, so in LDA the crystal would distort, unless zero-point motion or heat holds it. The ions' response holds only at a minimum. Moving the atoms along the vibration at 43i cm⁻¹ would lower the space group to P-1. As calculated, the static permittivity would be 9.11 along b, and from 10.6 to 111 in the plane of a and c, with a mean of 43.4.", "Optical vibrations at Γ, without the longitudinal shift, run from 43i to 953 cm⁻¹, and number 45. The lowest one's kinetic energy is 80% Ca and 19% O, and the highest one's 67% O and 32% Si. With the field that a long polar wave brings, the highest frequency in any direction is 1000 cm⁻¹, and that vibration's kinetic energy is 57% O and 42% Si.", "By site, the lowest vibration's kinetic energy is 80% Ca and 13% O3."], "on_the_method": {"caveats": ["The static permittivity is too unsure to count as a result. A vibration at Γ is imaginary, at 43i cm⁻¹, so in LDA the crystal would distort, unless zero-point motion or heat holds it."]}}, "run_times": {"this_calculation": ["Our DFT code, LDA DFPT Γ-point phonons, permittivity and Born charges with their ground state (16 atoms, 48 k-points, further k-points of its own for the field's response): 31 s on 16 vCPUs (Intel Xeon)."]}}